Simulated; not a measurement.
{"formula": "HfCo4Sn", "space_group": "F-43m", "property": "Mössbauer parameters", "of": {"nucleus": "119Sn"}, "method": {"name": "r²SCAN", "program": "dft", "known_error": "In our tests its isomer shifts missed 27 measured ones by 0.12 mm/s on average, and its splittings were typically a quarter off, and too large for tin(II)."}, "notes": ["The parameters are for atoms at rest. Velocities are for the γ ray of 23.87 keV.", "The hyperfine field rests on the calculated magnetic order, leaves out its orbital and dipolar parts, and isn't given as a value. At Sb in Pd₂MnSb it was 15% too large (Phys. Rev. C 13, OSTI 7362589).", "The isomer shift is against CaSnO₃ or SnO₂, from the density at the nucleus by a straight line that is fitted to the measured shifts of 27 sites. How well it ranks similar crystals hasn't been tested.", "The values leave out spin–orbit coupling.", "The remaining notes are on the crystal's structure and ground state.", "r²SCAN puts the magnetic metals Cr, Fe and Co too low in energy beside many of their compounds, so one that has been made can seem unstable, most of all where that element is among its competing phases.", "r²SCAN can give a metal moments that are too large, or that the real one lacks, and can choose the wrong order."], "values": {"sites": {"Sn": {"isomer_shift_mm_per_s": 1.24, "quadrupole_splitting_mm_per_s": 0, "contact_hyperfine_field_T": null}}}, "structure": {"cell": {"a": 6.909}, "sites": [["Hf", "4a", 0, 0, 0], ["Co", "16e", 0.6265, 0.6265, 0.6265], ["Sn", "4c", 0.25, 0.25, 0.25]], "relaxed_in": "r²SCAN", "starting_structure": "a calculated one from the Alexandria database"}, "ground_state": {"method": "r²SCAN", "program": "dft", "energy_above_hull_meV_per_atom": 105, "magnetic_order": "ferromagnetic"}, "notes_on_the_results": {"notes": ["At Sn the calculation gives a contact hyperfine field of +60.3 T, counted as positive along the crystal's net spin moment.", "By Löwdin's projections, Sn's valence shell holds 1.33 s and 3.30 p electrons. These counts move charge from anions to cations, so they compare only between sites with like neighbours, and to about 0.03 electron. In a few test crystals an s electron was worth about +3.6 mm/s of shift, and a p electron −0.4."]}, "run_times": {"this_property": ["r²SCAN single point with electric field gradients (6 atoms, 17×17×17 k-mesh, spin-polarised): 25 s on 16 vCPUs (AMD EPYC).", "r²SCAN single point with electric field gradients (6 atoms, 13×13×13 k-mesh, spin-polarised): 1.7 min on 4 vCPUs (Intel Xeon).", "r²SCAN single point (6 atoms, 10×10×10 k-mesh, spin-polarised): 60 s on 4 vCPUs (Intel Xeon).", "Together these used 18 vCPU-minutes."]}}